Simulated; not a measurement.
{"property": "formation energy and charge levels of a defect in a 2D semiconductor or insulator", "host": "monolayer HfS₂ (1T)", "formula": "HfS2", "defect": "Pb on a site of Hf", "symbol": "Pb_Hf", "series": ["Atoms on a site of Hf, in monolayer HfS₂, with what is put in changing", "Monolayers with Pb on the site of a cation, with the host changing"], "method": "Plane-wave PAW DFT in our DFT code, on a free-standing monolayer that repeats only in its plane, with no symmetry and no vibrations. r²SCAN+rVV10 made 56 rough relaxations in a cell of 36 sites at one k-point, from different sites, remade bonds, random moves and net spins, and from the lowest neutral shapes among 120 relaxations in a learned potential. The search had no starts from the learned potential PET-MAD. In 3,051 other cases its starts gave a neutral form over 0.1 eV (4% of a typical gap) below the other first starts' in 1.0%, and such a form of another defect in 2.4%. That test covered only neutral states. r²SCAN+rVV10 relaxed the lowest few at each charge in the main cell of 108 sites at Γ, and HSE06, which has no dispersion here, relaxed the lowest few of those, and each charge's shape at the next. r²SCAN+rVV10 also tried HSE06's lowest. rev-vdW-DF2 relaxed only r²SCAN+rVV10's lowest, or failing that HSE06's. Each of these three functionals has its own lattice, which is held. Forces were brought under 0.025 eV/Å. The charges from −2 to +2 were tried. The screened hybrid is a single point on HSE06's structure. It is r²SCAN with a share of exact exchange that follows the sheet's calculated screening, from 10% at short range to 100% at long range. Spin–orbit coupling is only in the values that name it, which are single points with any moment along the normal. Each listed charge's lowest state in the main cell was tested by our DFT code's search for lower electronic states. A charged cell is corrected to a lone defect by our own form of the dielectric-slab correction (after Komsa and others, Phys. Rev. X 4, 031044), with r²SCAN+rVV10's static polarisabilities and the far atoms' potentials.", "lab_check_and_known_error": "This kind missed its lab check for levels, sites and ionisation energies, and passed it for the type of doping. The levels were measured by tunnelling in Mo and W dichalcogenides on substrates, while these sheets are free, and are themselves uncertain by 0.1 to 0.35 eV. With spin–orbit shifts added, HSE06's one-electron levels missed 21 measured depths by 0.30 eV on average (14% of the gap, against a mark of 10%), mostly by being shallower, and ordered 87% of clearly different pairs rightly. Its charge transition levels missed 12 by 0.29 eV (15%), the screened hybrid's by 0.27 (14%), and both ordered only 55% rightly. HSE06 had the measured type of doping in 24 of 26 cases, and the site, shape or spin in 10 of 14, some of them measured on thicker crystals, and two hosts' ionisation energies missed by 3% on average. Before doubtful measurements were set aside those were 25 of 29, 10 of 15 and, for three hosts, 6%. No formation energy was checked against a measurement. In r²SCAN+rVV10, and mostly in Mo and W dichalcogenides, a cell about twice as large moved formation energies and levels by 0.02 eV on average (under 1% of the mean energy or gap), though a shallow carrier's can move by 0.2. In that functional VASP repeated 49 formation energies to 0.02 eV on average (0.7% of their mean size), and 99 levels to under 0.01 eV (0.3% of the gap). In 59 cases from across this kind, a search with three times the starts found an HSE06 state that was over 0.1 eV lower (4% of a typical gap) at 10 of 195 charges, by up to 0.85 eV, though at none in a Mo or W dichalcogenide.", "definitions": "A defect counts as named while its guests stay near their sites and no other atom leaves its own by most of a bond. Other defects of the same atoms, such as swaps, weren't searched in full. Charge transition levels are thermodynamic, between the lowest shapes and spins found at each charge, and include the weakly screened energy of charging a sheet in vacuum. Of the band gaps, only the screened hybrid's and G₀W₀'s have that energy too, so a level just beyond another method's edge (a negative depth) can be inside a free sheet's gap. The screened hybrid's depths can be a few tenths of an eV too large, as its gap is mostly wider than G₀W₀'s and lacks spin–orbit coupling. A substrate or a dielectric would narrow the gap, and make donors and acceptors shallower. A carrier spreads over the cell if its mean weight on the outer half of the atoms is over 60% of that on all. A charge that is only such a carrier isn't counted, and a method that doesn't hold a charge has no value for its levels. A defect that is positive at mid-gap acts as a donor, and one that is negative as an acceptor, while a neutral one may still be a deep trap. There two charges are given where a level lies within 0.1 eV, and a neutral defect's spread carrier counts as given up. The screening length is 2π times the in-plane polarisability. One-electron levels are Kohn–Sham eigenvalues above that method's valence band, aligned by the far atoms with no charge correction. They're among the ten bands on either side of the last filled one, less those that spread over the cell. Without spin or spin–orbit coupling each holds two electrons. HSE06's solid reservoirs have r²SCAN+rVV10's cells, which are scaled to its own minimum unless they hold layers, chains or molecules. In a limit that is rich in one of the host's elements, the monolayer sets the other's, and no further compound is considered. A method in which the monolayer is unstable against its elements has no such limits. Heights count from the bent sheet, and nearest atoms are in Å from the defect's middle, with z along the normal. Moments are Hirshfeld's. A small v is a vacancy.", "notes": ["In HSE06 the level to the charge +1 lies well inside the valence band, and isn't listed.", "In the screened hybrid the charge +2 is stable over less than 0.15 eV, which is within the method's error."], "host_values": {"lattice_constants_Å": {"HSE06": [3.649], "r²SCAN+rVV10": [3.633], "rev-vdW-DF2": [3.629]}, "bonds_in_HSE06_Å": {"Hf–S": [2.55]}, "band_gap_eV": {"HSE06": 2.18, "screened hybrid": 3.05, "r²SCAN+rVV10": 1.63, "rev-vdW-DF2": 1.22, "r²SCAN+rVV10 with spin–orbit coupling": 1.56, "G₀W₀ from r²SCAN, on HSE06's structure": 3.04}, "valence_band_from_the_vacuum_eV": {"HSE06": -7.06, "screened hybrid": -7.5, "r²SCAN+rVV10": -6.71, "rev-vdW-DF2": -6.52, "r²SCAN+rVV10 with spin–orbit coupling": -6.64}, "static_screening_length_in_r²SCAN+rVV10_Å": 101.8, "carriers_trapped_by_the_perfect_sheet": {"about": "In the same cells and methods, the sheet with no defect was searched for a pair of holes or of electrons that traps itself, from joined atoms and broken bonds, and in HSE06 for a single carrier, from a few distortions. A positive depth means that they are lower trapped than in the band, and a negative one that the state is metastable. No barrier to trapping was calculated, and none of this was checked against a measurement.", "states": [{"carriers": "two holes", "structure_in_HSE06": "Of the host's atoms, these have drawn together: S–S from 3.65 to 2.09 Å. Of the host's atoms, these have drawn apart: Hf–S from 2.55 to 3.66 Å (×2). The sheet bends by 0.2 Å across the cell.", "transition": "(+2/0)", "above_the_valence_band_eV": {"HSE06": -0.27, "screened hybrid": 0.06, "r²SCAN+rVV10": -0.7}}]}, "formation_energy_eV_per_formula_unit": {"HSE06": -5.32, "r²SCAN+rVV10": -5.21, "rev-vdW-DF2": -4.72}}, "formation_energy_when_neutral_eV": {"from fcc Pb and hcp Hf": {"HSE06": 5.94, "r²SCAN+rVV10": 5.78, "rev-vdW-DF2": 5.5}, "on the two limits": "They are lower bounds, since a guest's own compounds with the host's elements may form first, which can raise them by several eV.", "Hf-rich, with Pb from fcc Pb": {"HSE06": 5.94, "r²SCAN+rVV10": 5.78, "rev-vdW-DF2": 5.5}, "S-rich, with Pb from fcc Pb": {"HSE06": 0.62, "r²SCAN+rVV10": 0.57, "rev-vdW-DF2": 0.79}}, "charge_with_the_Fermi_level_at_mid_gap": {"HSE06": "0 or -1", "screened hybrid": "0 or -1", "r²SCAN+rVV10": "0 or -1"}, "charges_stable_within_the_gap": {"HSE06": [0, -1, -2], "screened hybrid": [2, 0, -1, -2]}, "charge_transition_levels": [{"transition": "(+2/0)", "caution": "Some of these results are doubtful; see the notes after them.", "from_the_vacuum_eV": {"HSE06": -7.18, "screened hybrid": -7.29, "r²SCAN+rVV10": -7.28, "rev-vdW-DF2": -7.14, "r²SCAN+rVV10 with spin–orbit coupling": -7.26}, "above_the_valence_band_eV": {"HSE06": -0.12, "screened hybrid": 0.2, "r²SCAN+rVV10": -0.57, "rev-vdW-DF2": -0.62, "r²SCAN+rVV10 with spin–orbit coupling": -0.62}, "below_the_conduction_band_eV": {"HSE06": 2.3, "screened hybrid": 2.85, "r²SCAN+rVV10": 2.2, "rev-vdW-DF2": 1.84, "r²SCAN+rVV10 with spin–orbit coupling": 2.19}, "notes_on_the_results": {"caution": ["In HSE06 and the screened hybrid the perfect sheet's own level for trapped holes is deeper than this one or within 0.2 eV of it, so in this step the defect holds them little better, if at all. At the charge +2 the carrier is lower when spread over the cell in r²SCAN+rVV10, where a higher state that holds it is counted. In the screened hybrid the two carriers come together (negative U), as no stable state was found at the charge +1."]}}, {"transition": "(0/-1)", "from_the_vacuum_eV": {"HSE06": -5.92, "screened hybrid": -5.97, "r²SCAN+rVV10": -5.91, "rev-vdW-DF2": -6.03, "r²SCAN+rVV10 with spin–orbit coupling": -5.88}, "above_the_valence_band_eV": {"HSE06": 1.14, "screened hybrid": 1.52, "r²SCAN+rVV10": 0.8, "rev-vdW-DF2": 0.49, "r²SCAN+rVV10 with spin–orbit coupling": 0.76}, "below_the_conduction_band_eV": {"HSE06": 1.04, "screened hybrid": 1.53, "r²SCAN+rVV10": 0.83, "rev-vdW-DF2": 0.74, "r²SCAN+rVV10 with spin–orbit coupling": 0.8}}, {"transition": "(-1/-2)", "from_the_vacuum_eV": {"HSE06": -5.6, "screened hybrid": -5.63, "r²SCAN+rVV10": -5.53, "rev-vdW-DF2": -5.66, "r²SCAN+rVV10 with spin–orbit coupling": -5.5}, "above_the_valence_band_eV": {"HSE06": 1.45, "screened hybrid": 1.86, "r²SCAN+rVV10": 1.18, "rev-vdW-DF2": 0.86, "r²SCAN+rVV10 with spin–orbit coupling": 1.14}, "below_the_conduction_band_eV": {"HSE06": 0.73, "screened hybrid": 1.19, "r²SCAN+rVV10": 0.44, "rev-vdW-DF2": 0.37, "r²SCAN+rVV10 with spin–orbit coupling": 0.42}}], "agreement_of_the_methods": "HSE06, r²SCAN+rVV10 and rev-vdW-DF2 agree on the sign of the formation energy from the elements, and span 0.44 eV, or 7% of the largest. HSE06, screened hybrid and r²SCAN+rVV10 agree on its charge at mid-gap, though a level lies close to there. From the vacuum, the 4 functionals' (+2/0) levels span 0.15 eV, or 7% of HSE06's gap. From the vacuum, the 4 functionals' (0/-1) levels span 0.12 eV, or 5% of HSE06's gap. From the vacuum, the 4 functionals' (-1/-2) levels span 0.13 eV, or 6% of HSE06's gap.", "states": [{"charge": 2, "method": "HSE06", "net_spin_μB": 0, "structure": "One S lies 0.17 Å inwards and 1.37 Å sideways from a site of S, with 1 S at 2.08 Å, 1 Pb at 2.58 Å and 1 Hf at 2.91 Å. From it, that site's other neighbours are 1 Hf at 3.97 Å. One Pb lies 1.15 Å along the normal and 0.18 Å sideways from a site of Hf, with 4 S at 2.48 (×2), 2.51 and 2.58 Å and 1 Hf at 3.76 Å. From it, that site's other neighbours are 2 S at 3.36 and 3.52 Å. Those two sites are 2.55 Å apart. The sheet bends by 0.2 Å across the cell.", "Bader_charges_e": ["S -0.43", "Pb +1.28"], "one_electron_levels_in_the_gap_eV": {"HSE06": ["1.57: empty, 64% on S, 20% on Hf, 16% on Pb"], "r²SCAN+rVV10 with spin–orbit coupling": ["0.85 (×2): empty"]}, "charge_correction_eV": 1.94, "nearest_atoms": ["S 0.33 -0.35 -1.12", "Pb -0.60 -0.21 1.29", "S -0.40 -2.29 -1.35", "S -2.76 -1.38 1.62", "S -0.85 2.21 1.81", "S 1.39 -1.59 1.96", "S -2.66 0.92 -1.34", "Hf 2.96 -0.48 0.11", "Hf 1.00 3.28 0.33", "S 2.67 1.72 1.34", "S 2.90 -2.50 -1.30", "S 4.57 0.71 -1.37", "S 2.74 3.94 -1.33", "S -0.72 3.92 -1.29", "Hf 1.18 -3.60 0.26", "Hf -4.42 -0.14 -0.08", "Hf -2.71 2.91 0.02", "Hf -2.64 -3.45 0.02"], "next_states_found": [{"higher_by_eV": {"HSE06": 0.13}, "net_spin_μB": 0, "structure": "One Pb lies 0.48 Å along the normal and 0.05 Å sideways from a site of Hf, with 5 S at 2.54, 2.60 (×2) and 2.70 (×2) Å and 4 Hf at 3.66 (×2) and 3.80 (×2) Å. From it, that site's other neighbours are 1 S at 3.07 Å. Of the host's atoms, these have drawn together: S–S from 3.56 to 2.16 Å. The sheet bends by 0.2 Å across the cell."}]}, {"charge": 0, "method": "HSE06", "net_spin_μB": 0, "structure": "One Pb lies on a site of Hf, with 6 S at 2.65 Å and 6 Hf at 3.68 Å.", "Bader_charges_e": ["Pb +1.37"], "one_electron_levels_in_the_gap_eV": {"HSE06": ["1.27: empty, 55% on S, 28% on Hf, 18% on Pb"], "r²SCAN+rVV10 with spin–orbit coupling": ["0.70 (×2): empty"]}, "nearest_atoms": ["Pb 0.00 0.00 0.01", "S 0.00 -2.20 -1.46", "S 1.90 1.10 -1.46", "S -1.90 1.10 -1.46", "S 0.00 2.20 1.49", "S 1.90 -1.10 1.49", "S -1.90 -1.10 1.49", "Hf 3.68 0.00 0.02", "Hf -1.84 3.19 0.01", "Hf 1.84 -3.18 0.02", "Hf 1.84 3.19 0.02", "Hf -3.68 0.00 0.01", "Hf -1.84 -3.18 0.02"]}, {"charge": -1, "method": "HSE06", "net_spin_μB": 1, "structure": "One Pb lies on a site of Hf, with 6 S at 2.73 Å and 6 Hf at 3.66 Å.", "largest_moments_μB": ["Pb 0.19", "S 0.08", "S 0.08", "S 0.08", "S 0.07", "S 0.07", "S 0.07"], "Bader_charges_e": ["Pb +1.20"], "one_electron_levels_in_the_gap_eV": {"HSE06": ["0.61: up, filled, 60% on S, 22% on Hf, 19% on Pb", "1.16: down, empty, 56% on S, 25% on Hf, 19% on Pb"], "r²SCAN+rVV10 with spin–orbit coupling": ["0.43: filled", "0.65: empty"]}, "charge_correction_eV": 0.47, "nearest_atoms": ["Pb 0.00 0.00 0.03", "S -1.98 1.14 -1.48", "S 1.98 1.14 -1.48", "S 0.00 -2.29 -1.48", "S 0.00 2.30 1.50", "S 1.99 -1.15 1.50", "S -1.99 -1.15 1.50", "Hf -1.83 3.17 0.01", "Hf 1.83 -3.17 0.01", "Hf 3.66 0.00 0.00", "Hf 1.83 3.17 0.00", "Hf -1.83 -3.17 0.01", "Hf -3.66 0.00 0.01"]}, {"charge": -2, "method": "HSE06", "net_spin_μB": 0, "structure": "One Pb lies 0.06 Å along the normal from a site of Hf, with 6 S at 2.82 Å and 6 Hf at 3.65 Å.", "Bader_charges_e": ["Pb +1.04"], "one_electron_levels_in_the_gap_eV": {"HSE06": ["0.56: filled, 61% on S, 21% on Hf, 19% on Pb"], "r²SCAN+rVV10 with spin–orbit coupling": ["0.44 (×2): filled"]}, "charge_correction_eV": 1.9, "nearest_atoms": ["Pb 0.00 0.00 0.08", "S 2.06 1.19 -1.46", "S 0.00 -2.38 -1.46", "S -2.06 1.19 -1.46", "S 2.10 -1.21 1.53", "S -2.10 -1.21 1.53", "S 0.00 2.42 1.53", "Hf -1.83 3.16 0.02", "Hf 1.83 -3.16 0.02", "Hf 3.65 0.00 0.02", "Hf 1.83 3.16 0.02", "Hf -1.83 -3.16 0.02", "Hf -3.65 0.00 0.02"]}], "run_times": ["r²SCAN+rVV10 single point in our DFT code (36 atoms): 14 s on 4 vCPUs (AMD EPYC).", "r²SCAN+rVV10 rough relaxations of the search, up to eight in turn, in our DFT code, 14 runs (36 atoms): 30 to 798 s each on 4 vCPUs (AMD EPYC 9755).", "relaxations with a learned potential, and not DFT (36 atoms): 3 s on one shared H100.", "r²SCAN+rVV10 single point in our DFT code, 7 runs (108 atoms): 43 to 192 s each on 16 vCPUs (AMD EPYC, AMD EPYC 9755).", "r²SCAN+rVV10 relaxation in our DFT code, 10 runs (108 atoms): 149 to 369 s each on 16 vCPUs (AMD EPYC 9755).", "HSE06 single point in our DFT code (108 atoms): 17 s on one H200.", "HSE06 relaxation in our DFT code, 13 runs (108 atoms): 14 to 35 s each on one H100.", "HSE06 search for a lower electronic state in our DFT code, 5 runs (108 atoms): 33 to 45 s each on one H100.", "r²SCAN+rVV10 search for a lower electronic state in our DFT code, 6 runs (108 atoms): 365 to 758 s each on 16 vCPUs (AMD EPYC 9755).", "screened hybrid single point in our DFT code (108 atoms): 38 s on one H200.", "screened hybrid single point with a search for a lower electronic state in our DFT code, 5 runs (108 atoms): 44 to 104 s each on one H100.", "rev-vdW-DF2 single point in our DFT code (108 atoms): 30 s on 16 vCPUs (AMD EPYC).", "rev-vdW-DF2 relaxation with a search for a lower electronic state in our DFT code, 5 runs (108 atoms): 146 to 786 s each on 16 vCPUs (AMD EPYC 9755).", "r²SCAN+rVV10 spin–orbit single point in our DFT code (108 atoms): 22 s on one H100.", "r²SCAN+rVV10 spin–orbit single point with a search for a lower electronic state in our DFT code, 5 runs (108 atoms): 20 to 34 s each on one H100."]}